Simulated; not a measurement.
{"title": "The binding of N–P pairs in Mo", "host": {"structure": "body-centred cubic", "space_group": "Im-3m (229)", "sites_in_the_supercell": 108, "its_shortest_side_Å": 13.4}, "method": "Plane-wave PAW DFT in VASP 6.6.1, at 0 K and with no zero-point energy, in one periodic supercell of the ideal crystal. The learned potential PET-MAD proposed starts, and r²SCAN relaxed them. PBEsol and RPBE are single points on those structures, scaled to each one's own volume, and might themselves prefer others. All three share r²SCAN's corrections for a denser k-mesh and for elastic images. Relaxations were at a fixed lattice, at 420 eV on a 2×2×2 Γ-centred mesh. The pairs' began shaken, and any symmetry that they nearly ended with was then made exact. The guests' values are from final single points at 500 eV, on a 3×3×3 Γ-centred mesh, with Gaussian smearing of 0.2 eV extrapolated to none. The denser mesh is 5×5×5 Γ-centred, with r²SCAN's density held, so VASP warns of its stress and forces, which aren't used. The potential relaxed 37 placings of the pair, and r²SCAN 4 of those: the nearest few, and the potential's lowest. So a lower form, or a bound one further apart, can have been missed. Of the forms that the potential's lowest led to, 1 lay over 0.12 eV above r²SCAN's lowest at the relaxations' settings, and went no further. Sites are compared without the correction for images, with a replaced atom going to the bulk. No run with a guest had spin.", "definitions": "A binding energy is the total energy of the two lone guests' cells, less that of the pair's cell and the perfect one, so it's positive where they attract. It's corrected for each cell's elastic energy with its periodic images, by point dipoles in an anisotropic continuum, from r²SCAN's stresses and stiffness in all three methods. Each guest is on the site that r²SCAN found lowest for it alone, of those listed as tried, and may shift in a pair. Only the lowest place of each sort is given, and another, such as a second kind of void, can lie within 0.03 eV. The host lacks only the atoms that the guests replace. No further vacancy, antisite or third guest takes part, and nothing precipitates, though any of those may lie far lower. Spins are collinear, with no spin–orbit coupling. A relaxation volume is that by which the free crystal would swell, and a moment is that in the atom's own sphere. A guest's neighbours are the host's atoms up to 0.35 Å beyond its nearest. A lone guest's offset of under 0.1 Å from its site may only be left from a shaken start.", "lab_check": "Pairs of a substitutional and an interstitial guest missed our mark against measurements. For O with Ti, V and Ta in Nb, r²SCAN binds too weakly by 0.19, 0.14 and 0.24 eV (27, 25 and 80%), so its mean error is 37% of their mean binding, where the mark was 30%. The signs and the order are right. Those measurements (Lauf and Altstetter, Acta Metall. 27, 1979) rest on a model of trapping in alloys of a few per cent. No other host, and no interstitial but O, was checked.", "known_errors": "The cell's size is probably the largest error. Going from 108 to 256 atoms moved r²SCAN's binding energy of the closest pair by 0.004 eV (2%) for Al–Al in Cu and 0.005 (10%) for Cu–Cu in Al, but by 0.08 (48%) for Ti–O in Al, whose greatest fell by 0.06 (60%). So one of under about 0.1 eV may be the cell's, even where the methods agree. Relaxing at the coarser settings can leave 0.02 eV, which is 20% of a weak binding of 0.1 eV. In five cases, denser meshes moved r²SCAN's by up to 0.024 eV (at most 14% of a case's largest), and the other two methods', with the shared correction, by up to 0.04 (at most 42%). In two, a higher cutoff with harder datasets moved them by up to 0.008 eV (5%). Those tests moved a lone guest's relaxation volume by up to 1.3 Å³ (20%). A harder search with the same potential, from another seed, found no lower pair in 6 of 6 cases. All these tests were in Al or Cu, but for one of the self-consistent mesh in Mo. Halving the smearing moves a binding energy by 0.005 eV on average (5% of a weak one), and by up to 0.025. No second code has repeated these values.", "host's_volume_per_atom_Å³": {"r²SCAN": 15.7, "PBEsol": 15.36, "RPBE": 16.04}, "lone_guests_in_r²SCAN": {"N": {"site": "between the sites", "other_sites_tried_eV_above_it": {"off-centre in a vacancy of Mo": 1.09}, "neighbours_Å": "2 Mo at 1.94, 4 Mo at 2.19", "Bader_charge": -1.51, "relaxation_volume_Å³": 8.0, "principal_elastic_dipoles_eV": [6.7, 6.7, 27.5]}, "P": {"site": "in place of Mo", "other_sites_tried_eV_above_it": {"between the sites": 3.84}, "neighbours_Å": "8 Mo at 2.72", "off_its_site_Å": 0.0, "Bader_charge": -1.01, "relaxation_volume_Å³": -3.9, "principal_elastic_dipoles_eV": [-6.7, -6.7, -6.7]}}, "pairs": [{"distance_Å": 1.73, "binding_energy_eV": {"r²SCAN": 0.705, "PBEsol": 0.674, "RPBE": 0.609}, "of_which_the_corrections_eV": {"for_images": -0.034, "to_the_densest_mesh": -0.104}, "r²SCAN": {"shared_neighbours": 0, "change_in_relaxation_volume_Å³": -2.4, "host's_largest_move_Å": 0.15, "N": {"neighbours_Å": "1 Mo at 2.09, 4 Mo at 2.23", "Bader_charge": -1.74}, "P": {"neighbours_Å": "4 Mo at 2.46, 1 Mo at 2.74", "off_its_site_Å": 0.51, "Bader_charge": -0.09}}}, {"distance_Å": 2.84, "binding_energy_eV": {"r²SCAN": 0.06, "PBEsol": -0.024, "RPBE": 0.087}, "of_which_the_corrections_eV": {"for_images": -0.008, "to_the_densest_mesh": -0.063}, "r²SCAN": {"shared_neighbours": 0, "change_in_relaxation_volume_Å³": 2.3, "host's_largest_move_Å": 0.34, "N": {"neighbours_Å": "2 Mo at 1.93, 1 Mo at 2.03, 2 Mo at 2.16", "Bader_charge": -1.44}, "P": {"neighbours_Å": "2 Mo at 2.48, 4 Mo at 2.70", "off_its_site_Å": 0.38, "Bader_charge": -0.94}}}, {"distance_Å": 3.52, "binding_energy_eV": {"r²SCAN": 0.128, "PBEsol": 0.13, "RPBE": 0.125}, "of_which_the_corrections_eV": {"for_images": -0.016, "to_the_densest_mesh": -0.049}, "r²SCAN": {"shared_neighbours": 2, "change_in_relaxation_volume_Å³": 0.1, "host's_largest_move_Å": 0.37, "N": {"neighbours_Å": "1 Mo at 1.93, 1 Mo at 1.94, 2 Mo at 2.14, 2 Mo at 2.25", "Bader_charge": -1.5}, "P": {"neighbours_Å": "4 Mo at 2.66, 2 Mo at 2.75, 2 Mo at 2.81", "off_its_site_Å": 0.1, "Bader_charge": -1.0}}}], "greatest_binding_energy_of_these_eV": {"r²SCAN": 0.705, "PBEsol": 0.674, "RPBE": 0.609}, "the_methods'_agreement": {"the_closest_form": "attracts in r²SCAN, PBEsol and RPBE", "each_method's_lowest_form": "attracts in r²SCAN, PBEsol and RPBE", "methods_that_prefer_another_form_than_r²SCAN's_by_over_0.02_eV": "none"}, "pairing_constant": {"about": "The number of pairs over the product of the lone guests' numbers, all three counted per host atom, in a dilute solution at equilibrium. It's summed over the listed forms that bind, each by its number of orientations, and has no vibrational or magnetic entropy, so it's good only to an order of magnitude at best. It's less sure where a lone guest rattles on its site, as F does in Cu, whose 24 orientations could as well count as one. The guests may not move fast enough to reach it.", "log10_at_100_°C": {"r²SCAN": 9.8, "PBEsol": 9.4, "RPBE": 8.5}, "log10_at_400_°C": {"r²SCAN": 5.6, "PBEsol": 5.3, "RPBE": 4.9}}, "atoms_near_r²SCAN's_lowest_pair_Å": "N 0.00 0.00 0.00; P 0.00 0.00 1.73; Mo 0.00 0.00 -2.09; Mo -1.56 1.56 -0.33; Mo -1.56 -1.56 -0.33; Mo 1.56 -1.56 -0.33; Mo 1.56 1.56 -0.33; Mo -1.57 -1.57 2.79; Mo 1.57 -1.57 2.79; Mo -1.57 1.57 2.79; Mo 1.57 1.57 2.79; Mo 0.00 0.00 4.47; Mo -3.19 0.00 1.22; Mo 0.00 3.19 1.22; Mo 0.00 -3.19 1.22; Mo 3.19 0.00 1.22", "doubts": ["Some of these results are doubtful; see the notes after them."], "notes_on_the_results": {"doubts": ["r²SCAN's binding energy is still +0.13 eV in the farthest form, so further shells, and the guests' periodic images, may matter too.", "At 2.84 Å, the correction to the densest mesh is over half the size of r²SCAN's binding energy, and a denser one could change it again. The methods share that correction, so their agreement doesn't test it."]}, "run_times": ["a reference's energy against its size, by r²SCAN in VASP (1 atoms): 62 s on 32 vCPUs (AMD EPYC).", "a reference's energy against its size, by PBEsol in VASP (1 atoms): 46 s on 32 vCPUs (AMD EPYC).", "a reference's energy against its size, by RPBE in VASP (1 atoms): 48 s on 32 vCPUs (AMD EPYC).", "a relaxation by r²SCAN at the quick settings, in VASP, 12 runs (108 to 109 atoms): 2,053 to 11,102 s each on 32 vCPUs (AMD EPYC, Intel Xeon).", "the strained host, for its stiffness, by r²SCAN in VASP, 6 runs (1 atoms): 311 to 1,766 s each on 32 vCPUs (AMD EPYC).", "tests of the perfect cell for a distortion and a moment, by r²SCAN in VASP (108 atoms): 12,443 s on 32 vCPUs (AMD EPYC).", "a single point by r²SCAN at the final settings, and on a denser mesh with its density held, in VASP, 8 runs (108 to 109 atoms): 4,517 to 19,820 s each on 32 vCPUs (AMD EPYC, Intel Xeon).", "a search with the learned potential PET-MAD, 8 runs: 26 to 108 s each on 8 vCPUs (AMD EPYC, Intel Xeon).", "a single point by PBEsol at the final settings, in VASP, 6 runs (108 to 109 atoms): 833 to 1,705 s each on 32 vCPUs (AMD EPYC, Intel Xeon).", "a single point by RPBE at the final settings, in VASP, 6 runs (108 to 109 atoms): 966 to 3,255 s each on 32 vCPUs (AMD EPYC, Intel Xeon)."]}